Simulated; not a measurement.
{"formula": "C15H10Br2O", "space_group": "P-1", "property": "effective masses", "method": {"name": "r²SCAN+rVV10 without spin–orbit coupling or phonons, as the bare bands' conductivity masses, averaged over each edge's carriers at 300 K", "program": "The DFT code and BoltzTraP2 26.3.1"}, "notes": ["A carrier's mass is the harmonic mean over directions.", "The distance to the next band is the least at one k-point, among the states within 0.1 eV of the edge.", "Coordinates of k are in the reciprocal axes of the conventional cell.", "The remaining notes are on the crystal's structure and ground state.", "In a crystal of molecules, the gap in r²SCAN+rVV10 was typically 35 to 45% narrower than by G₀W₀ in our tests."], "values": {"electron_mass_mₑ": 3.8, "electron_masses_by_direction_mₑ": {"at 16° from the normal to the bc plane": 2.3, "at 10° from c": 4.8, "at 5° from the normal to the ac plane": 7.0}, "electron_density_of_states_mass_mₑ": 5.1, "effective_density_of_conduction_states_at_300_K_per_cm3": 2.9e+20, "conduction_bottom_at": "near k = (0.47, −0.28, 0.12)", "distance_to_the_next_conduction_band_eV": 0.01, "hole_mass_mₑ": 3.2, "hole_masses_by_direction_mₑ": {"at 13° from c": 1.2, "at 23° from a": 8.6, "at 23° from the normal to the ac plane": 44}, "hole_density_of_states_mass_mₑ": 6.5, "effective_density_of_valence_states_at_300_K_per_cm3": 4.2e+20, "valence_top_at": "zone-boundary point k = (0, 0, 0.5)", "distance_to_the_next_valence_band_eV": 0.01}, "structure": {"cell": {"a": 5.705, "b": 11.127, "c": 11.67, "alpha": 114.62, "beta": 99.97, "gamma": 99.11}, "sites": [["C", "2i", 0.0118, 0.4705, 0.3041], ["C", "2i", 0.0172, 0.1654, 0.3487], ["C", "2i", 0.0327, 0.4195, 0.6505], ["C", "2i", 0.0839, 0.2848, 0.5965], ["C", "2i", 0.1031, 0.1399, 0.2381], ["C", "2i", 0.1668, 0.2595, 0.4721], ["C", "2i", 0.2899, 0.2752, 0.6935], ["C", "2i", 0.3152, 0.7507, 0.151], ["C", "2i", 0.3392, 0.2103, 0.2535], ["C", "2i", 0.3333, 0.147, 0.663], ["C", "2i", 0.3577, 0.6226, 0.1178], ["C", "2i", 0.4005, 0.3311, 0.4841], ["C", "2i", 0.4436, 0.3896, 0.8036], ["C", "2i", 0.4697, 0.8671, 0.2593], ["C", "2i", 0.4892, 0.3073, 0.3755], ["H", "2i", -0.0129, 0.066, 0.1422], ["H", "2i", 0.0497, 0.3726, 0.2639], ["H", "2i", 0.1661, 0.889, 0.6621], ["H", "2i", 0.2019, 0.7993, 0.3658], ["H", "2i", 0.2158, 0.0571, 0.577], ["H", "2i", 0.2366, 0.5328, 0.0333], ["H", "2i", 0.3277, 0.6374, 0.6138], ["H", "2i", 0.4121, 0.49, 0.8278], ["H", "2i", 0.4328, 0.9664, 0.2842], ["H", "2i", 0.5191, 0.4046, 0.5796], ["O", "2i", 0.1352, 0.8198, 0.4407], ["Br", "2i", 0.033, 0.7678, 0.0513], ["Br", "2i", 0.4657, 0.172, 0.1051]], "relaxed_in": "r²SCAN+rVV10", "starting_structure": "a measured one from the Crystallography Open Database"}, "ground_state": {"method": "r²SCAN+rVV10", "program": "dft", "energy_above_hull_meV_per_atom": 289, "magnetic_order": "none"}, "notes_on_the_results": {"notes": ["The remaining notes are on the crystal's structure and ground state.", "Its volume ends 5% smaller than in the measured structure from which it began. The calculation leaves out thermal and zero-point expansion."], "on_the_method": {"known_error": "We have no test on crystals of molecules or on bands as narrow as its electrons' and holes', whose masses depend strongly on the functional, and whose real carriers often hop as small polarons."}}, "run_times": {"this_property": ["r²SCAN+rVV10 single point with band energies, 6 runs (56 atoms, 16 k-points): from 8 s (bands at 2 k-points) to 36 s (bands at 320 k-points) on 16 vCPUs (AMD EPYC), summing to 2.5 min.", "BoltzTraP2, band interpolation and Boltzmann transport (56 atoms, 10 bands, 583 irreducible k-points): 6 s on 4 vCPUs (AMD EPYC).", "Together these used 40 vCPU-minutes."]}}